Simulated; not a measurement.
{"formula": "Ag2Se", "space_group": "Pnma", "property": "electric field gradients and quadrupole couplings", "method": {"name": "r²SCAN", "program": "dft", "known_error": "In our tests on 74 crystals, 83 quadrupole couplings of various elements lay typically 10% from the measured ones, and within 25% four times in five, though small ones can be far off."}, "notes": ["The gradients are for atoms at rest. Vzz is the tensor's principal value of largest size. A site's number counts its element's sites in the structure's order.", "The remaining notes are on the crystal's structure and ground state.", "r²SCAN puts Cu's and Ag's filled d levels too high, so such a compound's gap is typically 0.6 to 1.1 eV too narrow, and can close."], "values": {"sites": {"Ag1": {"Vzz_1e21_V_per_m2": -7.12, "asymmetry": 0.37, "Vzz_axis": "towards a neighbouring Se"}, "Ag2": {"Vzz_1e21_V_per_m2": 3.4, "asymmetry": 0.55, "Vzz_axis": "at 67° to its shortest bond (to Se)"}, "Se": {"Vzz_1e21_V_per_m2": 9.4, "asymmetry": 0.69}}}, "structure": {"cell": {"a": 7.163, "b": 4.887, "c": 6.993}, "sites": [["Ag", "4c", 0.0763, 0.25, 0.2012], ["Ag", "4c", 0.3899, 0.25, 0.9292], ["Se", "4c", 0.2823, 0.25, 0.5307]], "relaxed_in": "r²SCAN", "starting_structure": "a calculated one from the Open Quantum Materials Database"}, "ground_state": {"method": "r²SCAN", "program": "dft", "energy_above_hull_meV_per_atom": 9, "magnetic_order": "none"}, "notes_on_the_results": {"notes": ["By Löwdin's projections, Ag1's d orbitals hold 9.89 electrons, and dxy + dx²−y² − (dxz + dyz)/2 − dz² is +0.02, with z along the axis of Vzz; Ag2's d orbitals hold 9.90 electrons, and dxy + dx²−y² − (dxz + dyz)/2 − dz² is 0.00, with z along the axis of Vzz. These counts move charge from anions to cations, so they compare only between sites with like neighbours, and to about 0.03 electron. A positive imbalance makes Vzz more positive, but uneven p orbitals, which aren't counted, often outweigh it.", "The remaining notes are on the crystal's structure and ground state.", "The crystal lies 9 meV per atom above another structure of this formula, a measured one (COD 2230972) in space group P2_12_12_1."]}, "run_times": {"this_property": ["r²SCAN single point with electric field gradients (12 atoms, 160 k-points): 28 s on 4 vCPUs (Intel Xeon).", "r²SCAN single point (12 atoms, 160 k-points): 43 s on 4 vCPUs (Intel Xeon).", "Together these used 4.7 vCPU-minutes."]}}